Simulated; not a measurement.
{"formula": "Cd2TeS", "space_group": "P3m1", "property": "refractive index and optical absorption", "method": {"name": "r²SCAN+rVV10 by independent particles, moved to HSE06's gap, without excitons, local fields, phonons or spin–orbit coupling", "program": "dft", "known_error": "In our tests on 54 crystals with direct gaps over 1.2 eV, it missed the refractive index measured below the gap by 3% on average, while Abbe numbers were about a quarter too high, and absorption near the edge was often only half the measured."}, "notes": ["The remaining notes are on the crystal's structure and ground state.", "The ground state's two gaps alone don't show whether spin–orbit coupling has inverted the bands.", "With spin–orbit coupling a gap in r²SCAN+rVV10 is usually too narrow, unless the bands are inverted, so it needn't be nearer the real one than the gap without."], "caution": "Some of these results are doubtful; see the notes after them.", "structure": {"cell": {"a": 4.366, "c": 7.169}, "sites": [["Cd", "1a", 0, 0, 0], ["Cd", "1b", "1/3", "2/3", 0.447], ["Te", "1a", 0, 0, 0.6059], ["S", "1b", "1/3", "2/3", 0.0943]], "relaxed_in": "r²SCAN+rVV10", "starting_structure": "a calculated one from the Materials Project"}, "values": {"refractive_index_at_long_wavelengths": 2.53, "electronic_permittivity": 6.42, "refractive_index_at_589_nm": 2.66, "refractive_index_at_589_nm_by_polarisation": {"across c": 2.61, "along c": 2.76}, "birefringence_at_long_wavelengths": 0.03, "birefringence_at_589_nm": 0.147, "abbe_number": null, "onset_of_direct_absorption_at_1_per_μm_eV": 0.97, "onset_above_band_gap_eV": 0.08, "onset_of_direct_absorption_at_10_per_μm_eV": 3.21, "direct_absorption_at_589_nm_per_μm": 3.2, "efficiency_of_an_ideal_solar_cell_0.5_μm_thick_by_direct_absorption_percent": 23.7}, "ground_state": {"method": "r²SCAN+rVV10", "program": "dft", "energy_above_hull_meV_per_atom": 52, "magnetic_order": "none"}, "notes_on_the_results": {"notes": ["Every transition is moved up by 0.45 eV, which makes the least direct gap 0.89 eV, as in HSE06. That is also its band gap.", "The transition across r²SCAN+rVV10's least direct gap, at Γ, is allowed: its Kane energy 2|p|²/m is 1.54 eV, as a mean over polarisations (2.3 across c and 0.00 along c). That is summed over the 2 transitions within about 0.03 eV of the lowest.", "Some polarisation reaches 1 per μm at 0.93 eV, and at 1.64 eV all of them do, a spread of 0.71 eV. By axis, it is first reached at 0.93 eV across c and 1.64 eV along c. In between, the strongest absorption falls back to 1.7 per μm, at 1.63 eV.", "Up to 8 eV, the mean ε₂, smoothed, has peaks of 10 at 4.6 eV, 9.2 at 5.4 eV and 10 at 6.3 eV.", "Light of 589 nm lies above the direct gap, so the index there is the real part of a complex one, which we haven't tested and which can change fast with the wavelength. The mean index rises by 0.0865 from 656 to 486 nm, for an Abbe number of 19.2, which doesn't count, since the crystal absorbs at or near those wavelengths.", "Sunlight (AM1.5G) offers 52.1 mA/cm² above the band gap of 0.89 eV, of which a film 500 nm thick on a mirror, with no reflection at its front, absorbs 42.7. With only the radiative loss of a perfect absorber with that gap, a film's efficiency would be 23.7%. That is as uncertain as the absorption near the edge.", "The shift exceeds the gap that it corrects, so the strength of the absorption near the edge is uncertain. If p, d or f levels of Te form a band edge, spin–orbit coupling mixes them, which can shrink the spread between polarisations.", "Spin–orbit coupling, which is left out, narrows the least direct gap by 0.29 eV, and may move the onsets by as much. The absorption at 589 nm could then be much stronger. A solar cell's efficiency could be far from this one.", "The onsets share the error of HSE06's gap. In our tests on 27 semiconductors to which it gave under 1 eV, HSE06 missed the measured gap by 0.2 eV on average.", "The remaining notes are on the crystal's structure and ground state.", "Another structure of this formula, one from Alexandria in space group I-42d, lies 33 meV per atom below the crystal.", "In r²SCAN+rVV10, a gap as narrow as this crystal's is often half the real one, or less."]}, "run_times": {"this_property": ["HSE06 single point (4 atoms, 144 k-points): 12 s on 16 vCPUs (AMD EPYC).", "r²SCAN+rVV10 single point with independent-particle optics, 2 runs (4 atoms, 320 k-points): 14 s (1 k-point for the optics, 6 empty bands) and 4.0 min (22 empty bands) on 4 vCPUs (AMD EPYC).", "Together these used 20 vCPU-minutes."]}}